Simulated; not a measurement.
{"formula": "Al9CrO12(BO3)2", "space_group": "P1", "property": "relaxed structure and formation energy", "method": {"name": "r²SCAN+U (U = 1 eV on Cr)", "program": "dft", "known_error": "On oxides and halides with a U in our tests, it missed measured formation enthalpies by 0.03 eV per atom and volumes by 1% on average. Its competing phases and elements may have used any of our builds. Put on one zero, their energies agreed within 0.13 meV per atom in nine of ten, but about one magnetic run in fifty ended in another state."}, "notes": ["A learned potential took the relaxation's first steps, and DFT finished it. No distortion of lower symmetry was looked for, except any that an order of spins or orbitals brings, so the crystal may be unstable against one.", "The hull is built from a list of measured and predicted phases of these elements, in the same method. Most of those were relaxed by a learned potential and then loosely by DFT, which in a few left the potential's cell as it was.", "The energies of the metals with a U, and of O₂, F₂ and Cl₂, each have a shift that is fitted to measured formation enthalpies.", "A label such as Al1 counts that element's sites, in the structure's order.", "The formation energy is relative to fcc Al, Cr's fitted energy, α-rhombohedral B and O₂'s fitted energy.", "Our list of phases has no other structure of this formula, so none was compared.", "The relaxed crystal is itself among the listed phases, one from the Materials Project.", "In our tests on oxides, the gap in r²SCAN with a U missed measured ones by 0.5 eV on average, and was about as often too wide as too narrow.", "r²SCAN+U can choose the wrong magnetic order, or give one to a crystal that really has none."], "caution": "Some of these results are doubtful; see the notes after them.", "structure": {"cell": {"a": 5.722, "b": 7.715, "c": 8.049, "alpha": 90.11, "beta": 110.69, "gamma": 90.12}, "sites": [["Al", "1a", 0, 0, 0], ["Al", "1a", 0.0391, 0.3507, 0.0849], ["Al", "1a", 0.1074, 0.1831, 0.7199], ["Al", "1a", 0.1812, -0.0037, 0.3721], ["Al", "1a", 0.2913, 0.5009, 0.6008], ["Al", "1a", 0.3728, 0.6835, 0.2575], ["Al", "1a", 0.4436, 0.8495, 0.8956], ["Al", "1a", 0.4829, 0.5019, 0.9784], ["Al", "1a", 0.8755, 0.6831, 0.2549], ["Cr", "1a", 0.6043, 0.185, 0.7192], ["B", "1a", 0.7256, 0.9594, 0.4553], ["B", "1a", 0.7537, 0.4642, 0.518], ["O", "1a", 0.0746, 0.8169, 0.1517], ["O", "1a", 0.093, 0.1468, 0.1933], ["O", "1a", 0.1915, 0.9834, 0.8703], ["O", "1a", 0.192, 0.6108, 0.3965], ["O", "1a", 0.2718, 0.1091, 0.5745], ["O", "1a", 0.293, 0.4842, 0.1098], ["O", "1a", 0.3846, 0.6472, 0.7839], ["O", "1a", 0.3991, 0.3193, 0.8266], ["O", "1a", 0.4828, 0.8976, 0.3929], ["O", "1a", 0.5483, 0.7455, 0.1052], ["O", "1a", 0.5729, 0.404, 0.5813], ["O", "1a", 0.6797, 0.9769, 0.8738], ["O", "1a", 0.6931, 0.591, 0.3936], ["O", "1a", 0.7946, 0.0866, 0.5797], ["O", "1a", 0.8058, 0.4834, 0.1051], ["O", "1a", 0.8991, 0.8954, 0.3879], ["O", "1a", 0.9439, 0.2473, 0.8753], ["O", "1a", 0.9935, 0.3991, 0.5836]], "relaxed_in": "r²SCAN+U (U = 1 eV on Cr)", "before_relaxation": {"source": "a calculated one from the Materials Project", "space_group": "P1", "cell": {"a": 5.78, "b": 7.777, "c": 8.161, "alpha": 90.1, "beta": 110.62, "gamma": 90.18}, "sites": [["Al", "1a", 0, 0, 0], ["Al", "1a", 0.0394, 0.3527, 0.0834], ["Al", "1a", 0.1089, 0.1854, 0.721], ["Al", "1a", 0.1813, 0.0024, 0.3718], ["Al", "1a", 0.2942, 0.5073, 0.6025], ["Al", "1a", 0.3732, 0.6863, 0.2576], ["Al", "1a", 0.4448, 0.8509, 0.8991], ["Al", "1a", 0.4855, 0.5024, 0.9806], ["Al", "1a", 0.8772, 0.6859, 0.2558], ["Cr", "1a", 0.6053, 0.1879, 0.7197], ["B", "1a", 0.7253, 0.966, 0.452], ["B", "1a", 0.7582, 0.471, 0.5221], ["O", "1a", 0.0748, 0.8171, 0.1508], ["O", "1a", 0.0921, 0.1487, 0.1911], ["O", "1a", 0.1908, 0.9837, 0.8702], ["O", "1a", 0.1946, 0.616, 0.3983], ["O", "1a", 0.2696, 0.1148, 0.5733], ["O", "1a", 0.2937, 0.4864, 0.1105], ["O", "1a", 0.3896, 0.6489, 0.7877], ["O", "1a", 0.4008, 0.3198, 0.8298], ["O", "1a", 0.4822, 0.9057, 0.3887], ["O", "1a", 0.5497, 0.7467, 0.1072], ["O", "1a", 0.5784, 0.4123, 0.5864], ["O", "1a", 0.6797, 0.9782, 0.8756], ["O", "1a", 0.6955, 0.5951, 0.3949], ["O", "1a", 0.7961, 0.0907, 0.5781], ["O", "1a", 0.808, 0.4849, 0.1069], ["O", "1a", 0.8973, 0.9016, 0.3841], ["O", "1a", 0.946, 0.2485, 0.8754], ["O", "1a", 0.9972, 0.4071, 0.5885]]}}, "values": {"formation_energy_eV_per_atom": -3.196, "energy_above_hull_meV_per_atom": 7, "band_gap_eV": 3.98, "gap_is_direct": true, "least_direct_gap_eV": 3.98, "density_g_per_cm3": 3.02, "volume_Å3_per_atom": 11.08, "magnetic_order": "ferromagnetic", "kind_of_order_is_decided_in_this_method": false, "net_moment_μB_per_formula_unit": 3.0, "dimensions_of_bonding": 3, "is_polar": true, "nearest_neighbours_Å": {"B–O": 1.36, "Al–O": 1.73, "Cr–O": 1.94}, "neighbours": {"Al1, Al4, Al5 and Al8": "5 O (4 at 1.75 to 1.85 and 1 at 2.11 to 2.21 Å)", "Al2 and Al7": "4 O at 1.73 to 1.77 Å [AlO₄, with angles of 91 to 119°]", "Al3, Al6 and Al9": "6 O at 1.83 to 1.98 Å [AlO₆ octahedron, angles 80 to 101°]", "Cr": "6 O at 1.94 to 2.00 Å [CrO₆ octahedron, angles 79 to 102°]", "B1 and B2": "3 O at 1.36 to 1.38 Å", "O1": "4 Al at 1.82 to 2.16 Å", "O2, O3, O4, O6, O7 and O15": "3 Al at 1.73 to 1.92 Å", "O5 and O12": "2 Al at 1.73 to 1.83 Å and 1 Cr at 1.94 to 1.99 Å", "O8": "3 Al (1 at 1.81, 1 at 1.90 and 1 at 2.21 Å) and 1 Cr at 1.98 Å", "O9, O13, O16 and O18": "1 B at 1.36 to 1.38 Å and 2 Al at 1.83 to 1.98 Å", "O10": "4 Al (1 at 1.77, 2 at 1.90 and 1 at 2.11 Å)", "O11 and O14": "1 B at 1.36 to 1.38 Å, 1 Al at 1.83 to 1.90 Å and 1 Cr at 1.97 to 2.00 Å", "O17": "3 Al (1 at 1.77, 1 at 1.87 and 1 at 2.13 Å) and 1 Cr at 1.96 Å"}, "shortest_distances_of_other_pairs_Å": {"Al–Al": 2.75, "Al–Cr": 2.85}, "lowest_mixture_of_other_formulas": [{"formula": "Al5O6(BO3)", "space_group": "Cmc2_1", "share_of_atoms": 0.9, "formation_energy_eV_per_atom": -3.289, "structure_is_from": "the Materials Project"}, {"formula": "Cr2O3", "space_group": "R-3c", "share_of_atoms": 0.067, "formation_energy_eV_per_atom": -2.375, "structure_is_from": "the Materials Project"}, {"formula": "CrBO3", "space_group": "R-3c", "share_of_atoms": 0.033, "formation_energy_eV_per_atom": -2.55, "structure_is_from": "the Materials Project"}], "energy_above_that_mixture_meV_per_atom": 7}, "notes_on_the_results": {"notes": ["Another state ties with parallel spins, which are shown by convention.", "The lowest orders that were compared lie within 1 meV per magnetic atom of each other, so in this method the crystal would order only below about 10 K, if at all, unless other pairs of spins couple more strongly.", "Through its 4 to 6 O, each Al shares edges with 1 to 4 Al and 0 to 2 Cr, and corners with 2 to 6 Al (Al–O–Al 123 to 158°), 0 to 1 Cr and 0 to 2 B. Through its 6 O, Cr shares edges with 4 Al, and corners with 4 Al and 2 B. Through its 3 O, each B shares corners with 5 Al and 1 Cr.", "The magnetic order is undecided, since the lowest states are too close to rank with confidence.", "The gap depends on the order: in r²SCAN+U and on the same k-points, another state, with opposed spins and no net moment, has a gap that is 0.10 eV wider.", "Occupations of the d shells' natural orbitals, out of 1 for each spin, with U = 1 eV on Cr: Cr, majority 0.99 × 2, 0.98, 0.31, 0.29 and minority 0.25, 0.23, 0.09, 0.08, 0.06.", "The band gap is direct, at the zone-boundary point k = (0, 0.5, −0.5). Both edges of the gap belong to the majority spin. The valence bands are as high at the zone-boundary point k = (0, 0, 0.5), to within 0.01 eV. Here k is in the reciprocal axes of the conventional cell."]}, "run_times": {"relaxation_and_ground_state": ["The learned potential PET-OMat, first guess at the structure, which DFT may not use (30 atoms): 17 s on 4 vCPUs (AMD EPYC).", "r²SCAN+U single point, 19 runs: from 12 s (30 atoms, 32 k-points, spin-polarised, light settings) to 2.5 min (60 atoms, 75 k-points, spin-polarised) on 16 vCPUs (AMD EPYC), summing to 9.1 min.", "r²SCAN+U relaxation (30 atoms, 32 k-points, spin-polarised, 5 steps): 30 s on 16 vCPUs (AMD EPYC).", "r²SCAN+U single point with band energies, 3 runs (30 atoms, 150 k-points, spin-polarised): from 76 s (bands at 30 k-points) to 95 s (bands at 147 k-points) on 16 vCPUs (AMD EPYC), summing to 4.1 min.", "Together these used 3.7 vCPU-hours."]}}